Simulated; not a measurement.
{"title": "Diffusion of Pd through TaB₂, by Ta vacancies", "series": ["Guests in TaB₂, on the Ta site", "Pd in conducting borides, oxides and phosphides, on a metal's site"], "method": "Plane-wave PAW DFT in our DFT code, in a neutral periodic cell of the ideal crystal, of fixed size, at 0 K, with no zero-point energy or spin–orbit coupling. The learned potential PET-OMat-S 1.0 proposed starting structures, and gives none of the values. r²SCAN relaxed them with quicker settings: a 2×2×2 k-mesh, a smearing of 0.2 eV, coarser grids, larger cores for a host's late metals, and plane waves that fade out around 390 eV. r²SCAN's energies are single points at those structures, on a 6×6×5 mesh (interpolated from a coarser one) with that cutoff at 390 eV and a search for lower electronic and magnetic states, and are extrapolated from a smearing of 0.1 eV to none. PBEsol, RPBE and optB86b-vdW gave single points on the coarse mesh, with spin only where r²SCAN has moments and with those structures stretched to each one's own lattice, and take r²SCAN's correction for the mesh. Tantalum has 13 valence electrons.", "search": "The potential found 12 forms and tried 100 paths between them. r²SCAN then made 19 relaxations, screened the saddles that could matter by single points, and made 11 climbing-image elastic bands, from bent starts. No saddle's vibrations were calculated. The search allows one vacancy, within 5.6 Å of the guest, and at most one host atom on a wrong site, so it leaves out clusters of vacancies. This is diffusion through the perfect lattice, while in a real film grain boundaries are often much faster.", "definitions": "The migration barrier is the highest saddle of the lowest path found on which the guest can travel without end, over the defect's lowest form. The pair has to travel as a whole, so the vacancy must also get round the guest, or leave it and come back. A binding energy is positive where the two attract. The activation energies are the highest saddle over the lone guest on its site, with and without the cost of making the vacancy, and hold at low temperature while few guests are paired. But where a vacancy costs less than the binding energy, most guests on these sites are paired in equilibrium, so the one with equilibrium vacancies counts from the pair, and equals the migration barrier. Clusters aren't allowed for. A guest that prefers another sort of site has to pay that difference too. A removed host atom joins its own pure element (body-centred cubic Ta; α-rhombohedral B), so energies for different sites aren't for one equilibrium. A relaxation volume is by how much the defect would swell the crystal at a fixed shape (which the bulk modulus also assumes), and directions are on the conventional cell's three axes.", "known_errors": "Against measurements, the main method's activation energies with equilibrium vacancies, taken at a pure element's chemical potential or midway between the two and not at these records' narrower limits, were 51% off on average (2.25 eV, and at worst 101% too high, for Mo in MoSi₂) for 10 cases in TiC, ZrC, NbC, NiAl, MoSi₂, TiSi₂, CoSi₂ and TiN, and 9 were too high. That misses our mark for the values. The other functionals erred alike. The cell's size and the search's limits explain a part. The rest, which wasn't tested, is probably that real samples are off stoichiometry, and diffuse by clusters of defects or along boundaries. So diffusion in a real film may be many decades faster. The barrier wasn't checked apart from the other terms. In tests, a final mesh 1.6 times as dense moved 9 barriers by 0.01 eV on average (0.4% of their size, and 0.03 eV at most), and 21 vacancies' formation energies by 0.03 eV on average (1.4% of their size, and 0.13 eV at most). Cells of twice the size moved 14 barriers by 0.09 eV on average (3.0% of their size, and 0.39 eV at most), and 12 vacancies' formation energies by 0.07 eV on average (2.3% of their size, and 0.29 eV at most). VASP in our DFT code's place moved 7 barriers by 0.01 eV on average (0.3% of their size, and 0.02 eV at most), and 4 vacancies' formation energies by 0.01 eV on average (0.3% of their size, and 0.02 eV at most). The search can miss a lower path or form. Of 53 routes that a test searched again, twice as hard and with other potentials, 4 ended with a saddle or a resting form over 0.1 eV lower, and 2 with one that much higher, by up to 23% of the barrier. Binding energies are less sure in proportion. The denser mesh moved 7 of them by 0.03 eV on average (9% of their size, and 0.06 eV at most), and the larger cells moved 10 by 0.04 eV (10%, and 0.14 eV at most).", "host": {"name": "TaB₂", "structure": "AlB₂ type", "space_group": "P6/mmm (191)", "r²SCAN lattice constants, Å": [3.09, 3.09, 3.304], "r²SCAN bulk modulus, GPa": 315, "supercell": "192 sites, at least 12.36 Å from their images", "formation energy, eV per atom": {"r²SCAN": -0.68, "PBEsol": -0.71, "RPBE": -0.63, "optB86b-vdW": -0.66}, "r²SCAN mean Bader charges, e": {"Ta": 1.53, "B": -0.76}}, "values": {"migration barrier, eV": {"r²SCAN": 5.11, "PBEsol": 5.29, "RPBE": 4.86, "optB86b-vdW": 4.95}, "vacancy's formation energy, eV": {"against pure Ta": {"r²SCAN": 0.17, "PBEsol": 0.76, "RPBE": 0.18, "optB86b-vdW": 0.42}}, "binding energy of the lowest pair, eV": {"r²SCAN": 0.12, "PBEsol": 0.08, "RPBE": 0.1, "optB86b-vdW": 0.09}, "activation energy at a fixed concentration of vacancies, eV": {"r²SCAN": 4.99, "PBEsol": 5.21, "RPBE": 4.76, "optB86b-vdW": 4.86}, "r²SCAN binding energy of a pair 5.35 Å apart, partly with the quicker settings, eV": -0.02, "the path's highest hop that moves the guest": {"in which": "the guest moves 1.51 Å", "its top over the lowest pair, eV": {"r²SCAN": 0.51, "PBEsol": 0.6, "RPBE": 0.51, "optB86b-vdW": 0.52}}, "directions": "That barrier is for travel within the (0 0 1) plane or any equivalent. A vacancy that goes further than 5.6 Å from the guest wasn't tried, and might open more directions at that barrier.", "migration barrier in all three dimensions (an upper bound), eV": {"r²SCAN": 7.71, "PBEsol": 8.09, "RPBE": 7.32, "optB86b-vdW": 7.64}, "agreement": "r²SCAN, PBEsol, RPBE and optB86b-vdW put the migration barrier from 4.86 to 5.29 eV, a spread of 8% of r²SCAN's value."}, "rates": {"about": "Each is log₁₀ of a rate in s⁻¹, as ν exp(−E/kT) with that functional's energy. ν is 3.8 THz, the frequency in a sine-shaped well of the limiting hop's r²SCAN height, length and mass. That leaves out the entropy and the number of equivalent hops, which can add two or more decades, and an error of 0.1 eV is 0.75 decades at 400 °C.", "one pair's passages over the highest saddle": {"100 °C": {"r²SCAN": -56.4, "PBEsol": -58.9, "RPBE": -53.1, "optB86b-vdW": -54.3}, "400 °C": {"r²SCAN": -25.7, "PBEsol": -27.0, "RPBE": -23.8, "optB86b-vdW": -24.5}, "800 °C": {"r²SCAN": -11.4, "PBEsol": -12.3, "RPBE": -10.3, "optB86b-vdW": -10.7}}}, "the lowest form, in r²SCAN": {"form": "The guest lies off the sites, 0.79 Å from the nearest. Empty sites: Ta (0.8 Å from the guest), Ta (2.3 Å from the guest).", "guest's nearest atoms' distances, Å": {"B": [2.11, 2.11, 2.11, 2.11, 2.53, 2.53, 2.54, 2.54]}, "guest's Bader charge, e": -0.09, "guest's Bader volume, Å³": 14.4, "guest's moment, μB": 0.0, "relaxation volume, Å³": -1.1, "atoms around the guest (x y z from it, Å)": "B 1.19 -0.24 1.73; B 1.19 -0.24 -1.73; B -0.40 -1.15 1.73; B -0.40 -1.15 -1.73; B 1.12 1.56 1.65; B 1.12 1.56 -1.65; B -1.92 -0.20 1.64; B -1.92 -0.20 -1.65; Ta 2.71 0.67 0.00; Ta -1.95 -2.02 0.00; B -0.40 2.45 1.63; B -0.40 2.45 -1.63; B -1.93 1.57 1.64; B -1.93 1.57 -1.64; B 2.68 -1.12 1.63; B 2.68 -1.12 -1.63; B -0.38 -2.88 1.63; B -0.38 -2.88 -1.63; Ta -0.40 0.69 3.35; Ta -0.40 0.69 -3.35"}, "the highest saddle, in r²SCAN": {"on a hop in which": "an atom of Ta moves 3.09 Å", "that atom's nearest atoms' distances, Å": {"B": [2.08, 2.08, 2.31, 2.31, 2.45, 2.45, 2.46, 2.46], "Pd": [2.66]}, "guest's nearest atoms' distances, Å": {"B": [2.13, 2.13, 2.3, 2.3, 2.31, 2.31, 2.75, 2.75, 2.75, 2.75], "Ta": [2.66, 2.68, 2.68]}, "guest's Bader charge, e": -0.27, "guest's Bader volume, Å³": 13.1, "guest's moment, μB": 0.0, "relaxation volume, Å³": 5.4, "atoms around the guest (x y z from it, Å)": "B 0.00 1.18 1.78; B 0.00 1.18 -1.78; B -1.53 0.22 1.71; B -1.53 0.22 -1.71; B 1.53 0.22 1.71; B 1.53 0.22 -1.71; Ta 0.00 -2.66 0.00; Ta -1.60 2.15 0.00; Ta 1.60 2.15 0.00; B -1.48 -1.61 1.66; B -1.48 -1.61 -1.66; B 1.48 -1.61 1.66; B 1.48 -1.61 -1.66; Ta -2.99 -0.71 0.00; Ta 3.00 -0.71 0.00; B 0.00 -2.44 2.07; B 0.00 -2.44 -2.07; B 0.00 2.94 1.67; B 0.00 2.94 -1.67; Ta 0.00 -0.63 3.44; Ta 0.00 -0.63 -3.44"}, "path": {"about": "Energies here are r²SCAN's with the quicker settings, over form A, which is the lowest with the final ones. These hops can be repeated without end, and each round advances the guest by 1.55 Å along [1 1 0] on average.", "forms": {"A": {"energy, eV": 0.0, "form": "The guest lies off the sites, 0.79 Å from the nearest. Empty sites: Ta (0.8 Å from the guest), Ta (2.3 Å from the guest)."}}, "hops": [{"from": "A", "to": "A", "in which": "an atom of Ta moves 3.09 Å", "top, eV": 5.07}, {"from": "A", "to": "A", "in which": "the guest moves 1.51 Å", "top, eV": 0.49}]}, "notes_on_the_results": {"doubts": ["In r²SCAN this ideal crystal would gain by forming vacancies at any chemical potentials, so a real one probably differs from it, and nothing is given for an equilibrium."]}, "run_times": ["r²SCAN relaxation of the perfect supercell, in our DFT code (192 atoms): 106 s on 16 vCPUs (AMD EPYC).", "r²SCAN single points at the full cutoff, on the fine mesh with a search for lower electronic states, and on the coarse mesh, in our DFT code, 2 runs (191 to 192 atoms): 726 to 793 s each on 16 vCPUs (AMD EPYC).", "single points in PBEsol, RPBE, optB86b-vdW, in our DFT code, 2 runs (191 to 192 atoms): 202 to 213 s each on 8 vCPUs (AMD EPYC).", "relaxations of a reference crystal or molecule in each functional, in our DFT code, 8 runs (1 to 36 atoms): 5 to 49 s each on 8 vCPUs (AMD EPYC, Intel Xeon).", "a search for forms and paths with the learned potential PET-OMat-S 1.0, which only proposes structures (191 atoms): 1,901 s on 8 vCPUs (Intel Xeon).", "a stretch of the search for the lowest path, which is many r²SCAN relaxations and elastic bands, in our DFT code (191 atoms): 481 s on one H100.", "r²SCAN single points at the full cutoff, on the fine mesh with a search for lower electronic states, and on the coarse mesh, in our DFT code, 5 runs (191 to 192 atoms): 35 to 42 s each on one H100.", "single points in PBEsol, RPBE, optB86b-vdW, in our DFT code, 2 runs (191 to 192 atoms): 18 to 26 s each on one H100.", "a search for single sites' forms with the learned potential PET-OMat-S 1.0, which only proposes structures, 2 runs (191 to 192 atoms): 132 to 785 s each on 4 vCPUs (AMD EPYC).", "r²SCAN relaxations of one site, in our DFT code, 2 runs (191 to 192 atoms): 107 to 156 s each on 8 vCPUs (AMD EPYC, AMD EPYC 9755)."]}